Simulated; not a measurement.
{"formula": "Ag3ZnGa2", "space_group": "Pmmn", "property": "plasma frequency and Fermi velocity", "method": {"name": "r²SCAN", "program": "The DFT code and BoltzTraP2 26.3.1", "known_error": "In our tests on 28 metals, its plasma frequencies missed the measured ones by 13% in the median and were mostly too high, most of all in the magnets Fe and FeSn, at 1.7 and 2.6 times the measured."}, "notes": ["BoltzTraP2 interpolated the bands from 1200 irreducible k-points. The sums over the Fermi surface are at 300 K, without spin–orbit coupling. The plasma frequency is Drude's, unscreened. All electrons are taken to have one mean free path λ, which isn't calculated. Correlations that make electrons heavier are left out."], "structure": {"origin_choice": 2, "cell": {"a": 4.773, "b": 8.717, "c": 4.763}, "sites": [["Ag", "2a", 0.25, 0.25, 0.1027], ["Ag", "4e", 0.25, 0.5855, 0.0958], ["Zn", "2b", 0.25, 0.75, 0.5943], ["Ga", "4e", 0.25, 0.0825, 0.5933]], "relaxed_in": "r²SCAN", "starting_structure": "a calculated one from the Alexandria database"}, "values": {"plasma_frequency_eV": 6.87, "rms_fermi_velocity_1e5_m_per_s": 10.7, "resistivity_times_mean_free_path_1e-16_ohm_m2": 11.6, "lowest_plasma_frequency_eV": 6.47, "highest_plasma_frequency_eV": 7.46, "resistivity_times_mean_free_path_along_best_axis_1e-16_ohm_m2": 10.2, "resistivity_times_mean_free_path_along_worst_axis_1e-16_ohm_m2": 12.8}, "ground_state": {"method": "r²SCAN", "program": "dft", "energy_above_hull_meV_per_atom": 39, "magnetic_order": "none"}, "notes_on_the_results": {"notes": ["The plasma frequency is 7.46 eV along a, 6.65 along b and 6.47 along c, with a root mean square of 6.87. On their own k-mesh, these sums have 0.26 states per eV and atom at the Fermi level.", "The resistivity times λ is 10.2 × 10⁻¹⁶ Ω m² along a, 12.3 along b and 12.8 along c, with a harmonic mean of 11.6."]}, "run_times": {"this_property": ["r²SCAN single point with band energies, 8 runs (12 atoms, 216 k-points): from 10 s (bands at 80 k-points) to 27 s (bands at 600 k-points) on 16 vCPUs (AMD EPYC), summing to 2.9 min.", "BoltzTraP2, band interpolation and Boltzmann transport, 4 runs (12 atoms): from 12 s (7 bands, 452 irreducible k-points) to 19 s (7 bands, 1,200 irreducible k-points) on 4 vCPUs (Intel Xeon), summing to 63 s.", "Together these used 51 vCPU-minutes."]}}